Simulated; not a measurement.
{"material": "amorphous Si₄₀Al₃₈B₂₂ oxynitride with 17% N", "nominal_atomic_percent": {"Al": 14.8, "B": 8.57, "N": 10.38, "O": 50.66, "Si": 15.58}, "how_its_cells_were_made": "The learned potential PET-MAD-S 1.6 cooled 6 melts of about 99 atoms (starting temperature 4000 to 4400 K) at 110 to 120 K/ps, with its pressure corrected to DFT's, to 45% of their starting temperature, and then to 300 K in a few ps. VASP, in r²SCAN+rVV10 without spin, then relaxed each glass's atoms and volume at 0 K. Springs kept the hot anions from pairing. So fast a quench leaves more disorder than a real glass has, and the composition may really crystallise or unmix.", "caution": "Some of these results are doubtful; see the notes after them.", "cell": "Number 6 of 6. One cell's values scatter about the glass's.", "atoms_in_the_cell": {"Al": 15, "B": 9, "N": 10, "O": 51, "Si": 15}, "structure": {"method": "A learned potential's quench, last relaxed in r²SCAN+rVV10 by our DFT code.", "cubic_cell_side_angstrom": 10.794, "positions_angstrom": {"Al": [[1.47, 1.37, 8.37], [1.83, 8.0, 5.62], [3.6, 3.07, 2.78], [4.72, 1.49, 6.81], [9.04, 5.25, 7.66], [3.57, 0.24, 4.24], [1.05, 6.66, 2.9], [6.82, 7.26, 8.7], [3.63, 7.59, 8.44], [4.78, 5.53, 10.07], [10.23, 0.04, 2.51], [3.22, 2.73, 10.64], [7.77, 2.34, 6.18], [6.18, 2.75, 0.81], [7.02, 6.95, 3.31]], "B": [[8.06, 7.05, 6.03], [5.78, 9.98, 3.75], [1.1, 6.6, 0.1], [5.56, 9.65, 8.13], [3.97, 7.03, 0.75], [1.48, 4.33, 1.32], [4.96, 5.68, 4.29], [1.49, 2.0, 3.0], [0.01, 8.89, 0.83]], "N": [[5.15, 6.86, 3.57], [1.25, 5.78, 1.3], [7.52, 4.03, 0.82], [7.86, 6.66, 7.28], [4.44, 2.81, 1.22], [8.33, 7.41, 4.76], [2.75, 1.56, 3.39], [4.48, 3.33, 6.86], [4.44, 9.52, 3.67], [1.48, 3.54, 2.65]], "O": [[6.39, 10.29, 8.94], [4.79, 10.42, 7.27], [8.65, 10.0, 6.62], [8.67, 0.65, 2.11], [0.48, 5.55, 4.13], [4.45, 4.28, 4.01], [5.42, 5.56, 5.59], [1.4, 6.21, 9.57], [7.91, 1.01, 4.68], [8.68, 0.68, 8.85], [4.12, 3.92, 9.51], [6.68, 3.26, 5.26], [4.48, 5.8, 0.99], [2.56, 1.49, 9.67], [10.67, 5.74, 7.37], [0.79, 7.92, 0.25], [7.42, 8.2, 9.99], [2.22, 4.58, 7.67], [2.88, 9.19, 8.4], [6.66, 1.61, 7.44], [6.53, 5.75, 9.72], [6.71, 9.54, 4.72], [2.21, 7.09, 7.15], [7.04, 2.62, 2.68], [4.77, 1.09, 5.15], [9.51, 3.79, 2.99], [0.3, 0.02, 7.96], [9.41, 9.76, 4.07], [8.94, 3.77, 6.64], [0.3, 1.37, 3.12], [3.98, 7.29, 10.16], [0.25, 3.2, 5.13], [6.57, 1.8, 10.18], [9.46, 1.51, 6.49], [8.77, 6.35, 0.38], [1.8, 3.66, 0.23], [4.38, 5.91, 8.19], [5.41, 8.27, 8.09], [2.44, 7.5, 3.95], [9.45, 8.92, 0.59], [10.46, 7.72, 2.92], [6.2, 0.16, 2.87], [7.38, 7.96, 1.94], [0.52, 9.9, 1.57], [0.49, 2.71, 7.81], [7.37, 5.26, 3.27], [8.77, 4.6, 9.21], [2.64, 9.6, 5.73], [2.8, 0.97, 7.16], [0.13, 8.16, 5.51], [3.52, 7.94, 1.65]], "Si": [[7.96, 5.14, 10.46], [3.78, 4.38, 7.95], [5.28, 3.92, 5.52], [7.98, 4.06, 2.44], [3.94, 7.98, 3.23], [9.57, 0.23, 7.58], [7.48, 1.11, 3.03], [7.08, 0.97, 8.95], [10.38, 2.92, 6.55], [8.16, 10.19, 5.08], [3.1, 10.17, 7.18], [0.17, 4.04, 3.72], [1.32, 5.89, 7.98], [9.85, 8.12, 4.32], [8.22, 7.89, 0.56]]}}, "density": {"method": "The volume that VASP's r²SCAN+rVV10 gave after the learned potential's quench.", "known_error": "It was 4% from the measured density (root mean square) in 45 oxide glasses and dense films.", "g_per_cm3": 2.48}, "thermal_conductivity": {"method": "Calculated by the harmonic theory of Allen and Feldman, in r²SCAN+rVV10 without spin, by our plane-wave PAW DFT code. That relaxed the cell's atoms again at its volume, to 0.003 eV/Å, and found its force constants by perturbation theory, at 500 eV and Γ. They were interpolated to 4×4×4 wavevectors, with the long-ranged forces of the Born charges. A mode's diffusivity sums its couplings to the others by the heat flux, and we gave that sum's delta function a Gaussian's standard deviation of 1.6 meV, which is four spacings of the lower half of the modes. The modes have Bose–Einstein statistics, and the structure is frozen at every temperature. Anharmonicity, the long free paths of sound waves, any electrons' heat and a film's interfaces are left out.", "known_error": "It usually reads low, and it failed its check on films. For about 55 bulk oxide glasses at room temperature, it gave a median 0.8 of the measured value, and 0.65 to 1.1 for eight in ten. About a quarter of those were measured as diffusivities, which we multiplied by our own heat capacities. For 19 oxide and nitride films the median was 0.8 too, but that range was 0.5 to 1.6, and it predicted the changes between one laboratory's films no better than assuming none. In–Zn and In–Ga–Zn oxides read 0.45 to 0.75, and no oxide of Hf or Zr could be checked. Other temperatures are nearly unchecked, and the cold values can be much lower still, as Si₃N₄'s was at 100 K.", "at_300_k_w_per_m_k": 0.974, "along_x_y_and_z_at_300_k_w_per_m_k": [0.968, 0.959, 0.995], "by_temperature_w_per_m_k": {"100 K": 0.451, "150 K": 0.652, "200 K": 0.794, "250 K": 0.898, "300 K": 0.974, "400 K": 1.08, "500 K": 1.14, "600 K": 1.18}}, "dielectric_response": {"method": "Perturbation theory in r²SCAN+rVV10 by our DFT code, on a shifted 2×2×2 mesh, with the ions' part from the harmonic modes at Γ. One soft mode can dominate that part in a cell.", "known_error": "These weren't themselves checked against measurements. In 356 oxide cells both constants were a median 2% above those of a method in VASP, whose static constant erred by about 25% against measured oxides. That one was 1.6 to 1.8 times too high for five of nine films with much La or Zr, and only 0.4 to 0.6 of the four highest measured constants, those of Nb₂O₅, SrTa₂O₆, LaLuO₃ and a bismuth borate.", "electronic_dielectric_constant": 2.61, "static_dielectric_constant": 5.59, "mean_born_charges_e": {"Al": 2.72, "B": 2.1, "N": -2.03, "O": -1.71, "Si": 3.18}}, "notes_on_the_results": {"caution": ["In this cell, as last relaxed in r²SCAN+rVV10 by our DFT code, boron has only two neighbours within 2 Å at 1 of 9 sites. The learned potential's fast quench often leaves such atoms, which a real glass needn't have. In r²SCAN+rVV10, cells with them typically have a harmonic mode at 1,800 to 2,100 cm⁻¹, which cells without them lack."]}, "run_times": ["r²SCAN+rVV10 relaxation, perturbation theory with a field and Allen–Feldman sums in our DFT code (100 atoms): 354 s on 16 vCPUs (AMD EPYC)."]}